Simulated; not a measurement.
{"formula": "Ta2Rh2Pt", "space_group": "C2/m", "property": "Bader charges", "method": {"name": "r²SCAN, with Bader's analysis of the density", "program": "our DFT code", "known_error": "In our tests on over 100 crystals, our DFT code's and VASP's mean charges of an element differed by 0.01 e in the median, and by about 0.3 e at most, in perchlorates, where our DFT code's match a calculation with all the electrons."}, "notes": ["A Bader charge is not an oxidation state: in a salt it's usually smaller, and in an alloy it also counts how the atoms share the space.", "Our own script averages the atoms' charges, and gives any maximum of the density on a bond between two like atoms of a non-metal or metalloid to those atoms.", "Electrons between the atoms, as in an electride, count as an atom's unless the density has a maximum there.", "The values leave out spin–orbit coupling."], "structure": {"cell": {"a": 8.88, "b": 3.907, "c": 6.246, "beta": 134.06}, "sites": [["Ta", "4i", 0.42, 0, 0.2102], ["Rh", "4i", 0.1977, 0, 0.6099], ["Pt", "2a", 0, 0, 0]], "relaxed_in": "r²SCAN", "starting_structure": "a calculated one from the Alexandria database"}, "values": {"mean_charges_e": {"Ta": 1.34, "Rh": -0.76, "Pt": -1.15}, "mean_basin_volumes_Å3": {"Ta": 13.2, "Rh": 16.4, "Pt": 18.7}}, "ground_state": {"method": "r²SCAN", "program": "our DFT code", "energy_above_hull_meV_per_atom": 86, "magnetic_order": "none"}, "run_times": {"this_property": ["Our DFT code, r²SCAN single point with Bader charges (5 atoms, 1,215 k-points): 45 s on 4 vCPUs (Intel Xeon)."]}}